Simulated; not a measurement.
{"formula": "Mn2B", "space_group": "I4/mcm", "property": "plasma frequency and Fermi velocity", "method": {"name": "r²SCAN", "program": "The DFT code and BoltzTraP2 26.3.1", "known_error": "In our tests on 28 metals, its plasma frequencies missed the measured ones by 13% in the median and were mostly too high, most of all in the magnets Fe and FeSn, at 1.7 and 2.6 times the measured."}, "notes": ["These are the figures of the magnetic order that is given, and can change much with that order.", "The remaining notes are on the crystal's structure and ground state.", "r²SCAN can give a metal moments that are too large, or that the real one lacks, and can choose the wrong order."], "caution": "Some of these results are doubtful; see the notes after them.", "structure": {"cell": {"a": 5.097, "c": 4.229}, "sites": [["Mn", "8h", 0.1625, 0.6625, 0], ["B", "4a", 0, 0, 0.25]], "relaxed_in": "r²SCAN", "starting_structure": "a measured one from the Crystallography Open Database"}, "values": {"plasma_frequency_eV": null, "rms_fermi_velocity_1e5_m_per_s": null, "resistivity_times_mean_free_path_1e-16_ohm_m2": null, "spin_polarisation_of_current_percent": null}, "ground_state": {"method": "r²SCAN", "program": "dft", "energy_above_hull_meV_per_atom": 40, "magnetic_order": "ferrimagnetic"}, "notes_on_the_results": {"notes": ["BoltzTraP2 interpolated the bands from 1408 irreducible k-points. The sums over the Fermi surface are at 300 K, without spin–orbit coupling, averaged over magnetic domains. The plasma frequency is Drude's, unscreened. All electrons are taken to have one mean free path λ, which isn't calculated. Correlations that make electrons heavier are left out. The figures below failed a check, so they are only a guide, and aren't given as values.", "The plasma frequency is 1.92 eV in the ab plane and 2.23 along c, with a root mean square of 2.03. The root-mean-square velocity is 2.20 × 10⁵ m/s.", "The resistivity times λ is 31.9 × 10⁻¹⁶ Ω m² in the ab plane and 24.2 along c, with a harmonic mean of 28.8.", "The mean plasma frequency is 1.31 eV for the majority spin and 1.55 eV for the minority spin, which add in squares. In these sums the two spins have 0.08 and 0.21 states per eV and atom, with root-mean-square velocities of 2.69 and 1.98 × 10⁵ m/s. With one relaxation time, the current's spin polarisation is 17%, in favour of the minority spin.", "These figures fail our check of the slopes at some points, where the interpolated ones are about 6% too shallow.", "The remaining notes are on the crystal's structure and ground state.", "In its magnetic order, a distortion strains the crystal by up to 1.0% and shifts atoms by up to 0.01 Å, which is averaged out in the structure that is given."]}, "run_times": {"this_property": ["r²SCAN single point with band energies, 6 runs (6 atoms, 12×12×12 k-mesh, spin-polarised): from 24 s (bands at 216 k-points) to 85 s (bands at 704 k-points) on 16 vCPUs (AMD EPYC), summing to 4.0 min.", "BoltzTraP2, band interpolation and Boltzmann transport, 3 runs (6 atoms): from 7 s (8 bands, 216 irreducible k-points) to 15 s (9 bands, 1,408 irreducible k-points) on 4 vCPUs (AMD EPYC), summing to 31 s.", "Together these used 67 vCPU-minutes."]}}